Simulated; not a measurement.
{"formula": "Li2AgBr2Cl", "space_group": "Cmc2_1", "property": "refractive index and optical absorption", "method": {"name": "r²SCAN+rVV10 by independent particles, moved to HSE06's gap, without excitons, local fields, phonons or spin–orbit coupling", "program": "dft", "known_error": "In our tests on 54 crystals with direct gaps over 1.2 eV, it missed the refractive index measured below the gap by 3% on average, while Abbe numbers were about a quarter too high, and absorption near the edge was often only half the measured."}, "notes": ["The onsets rest on HSE06's gap, which is too narrow in such halides, and leave out excitons, which lower a real edge and so take back part of that error. In our tests on five, that gap lay from 1.5 eV under the measured edge of absorption to 0.3 above it.", "The remaining notes are on the crystal's structure and ground state.", "r²SCAN+rVV10 puts Cu's and Ag's filled d levels too high, so such a compound's gap is typically 1 to 2 eV too narrow, and can close."], "values": {"refractive_index_at_long_wavelengths": 1.74, "electronic_permittivity": 3.02, "refractive_index_at_589_nm": 1.77, "refractive_index_at_589_nm_by_polarisation": {"along a": 1.77, "along b": 1.76, "along c": 1.77}, "birefringence_at_long_wavelengths": 0.007, "birefringence_at_589_nm": 0.008, "abbe_number": 36, "onset_of_direct_absorption_at_1_per_μm_eV": 4.64, "onset_above_band_gap_eV": 0.04, "onset_of_direct_absorption_at_10_per_μm_eV": 5.67, "direct_absorption_at_589_nm_per_μm": 0, "efficiency_of_an_ideal_solar_cell_0.5_μm_thick_by_direct_absorption_percent": 0.0}, "structure": {"cell": {"a": 12.265, "b": 7.172, "c": 6.703}, "sites": [["Li", "8b", 0.1614, 0.1735, 0], ["Ag", "4a", 0, 0.3322, 0.4819], ["Br", "8b", 0.1752, 0.1543, 0.6274], ["Cl", "4a", 0, 0.321, 0.0939]], "relaxed_in": "r²SCAN+rVV10", "starting_structure": "a calculated one from the Alexandria database"}, "ground_state": {"method": "r²SCAN+rVV10", "program": "dft", "energy_above_hull_meV_per_atom": 61, "magnetic_order": "none"}, "notes_on_the_results": {"notes": ["Every transition is moved up by 0.98 eV, which makes the least direct gap 4.61 eV, as in HSE06. That is also its band gap.", "The transition across r²SCAN+rVV10's least direct gap, at Γ, is allowed: its Kane energy 2|p|²/m is 2.13 eV, as a mean over polarisations (0.00 along a, 3.2 along b and 3.2 along c). That is summed over the 2 transitions within about 0.03 eV of the lowest. Another strong transition lies only 0.06 eV higher, and isn't counted.", "The polarisations' onsets lie close together: their spread, from where one reaches 1 per μm to where all do, is 0.06 eV.", "Up to 12 eV, the mean ε₂, smoothed by 0.1 eV, has peaks of 1.1 at 5.9 eV, 1.6 at 6.7 eV, 4.9 at 9.0 eV and 4.9 at 10.7 eV."]}, "run_times": {"this_property": ["HSE06 single point with band energies (12 atoms, 3×3×3 k-mesh, bands at 6 k-points): 16 s on 16 vCPUs (Intel Xeon).", "r²SCAN+rVV10 single point with independent-particle optics (12 atoms, 72 k-points, 36-point k-mesh for the optics, 101 bands, k·p interpolation between the k-points): 47 s on 4 vCPUs (Intel Xeon).", "r²SCAN+rVV10 single point with independent-particle optics (12 atoms, 72 k-points, 1 k-point for the optics, 28 empty bands): 40 s on 4 vCPUs (Intel Xeon).", "Together these used 10 vCPU-minutes."]}}